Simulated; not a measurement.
{"formula": "Ho2Fe2O7", "space_group": "Fd-3m", "property": "Bader charges", "method": {"name": "r²SCAN+U (U = 2.5 eV on Fe), with Bader's analysis of the density", "program": "our DFT code", "known_error": "In our tests on ten compounds of lanthanides with 4f in the core, our DFT code's charge on the lanthanide was 0.03 to 0.08 e higher than VASP's, and no other element's differed by more."}, "notes": ["Sites are numbered by element in the order of the structure's list, and are given only where an element's atoms differ by 0.05 e or more.", "A Bader charge is not an oxidation state: in a salt it's usually smaller, and in an alloy it also counts how the atoms share the space.", "Our own script averages the atoms' charges, and gives any maximum of the density on a bond between two like atoms of a non-metal or metalloid to those atoms.", "Electrons between the atoms, as in an electride, count as an atom's unless the density has a maximum there.", "The remaining notes are on the crystal's structure and ground state.", "Ho is calculated as trivalent, with its 4f electrons held in the core, so their moment and levels are left out. Its PAW file is pslibrary's, regenerated with an added f projector that was set by agreement with VASP.", "r²SCAN+U can choose the wrong magnetic order, or give one to a crystal that really has none."], "caution": "The crystal's structure or ground state is in some doubt; see the notes after the results.", "structure": {"origin_choice": 2, "cell": {"a": 9.979}, "sites": [["Ho", "16c", 0, 0, 0], ["Fe", "16d", 0.5, 0.5, 0.5], ["O", "8a", 0.125, 0.125, 0.125], ["O", "48f", 0.418, 0.125, 0.125]], "relaxed_in": "r²SCAN+U (U = 2.5 eV on Fe)", "starting_structure": "a guess, made by putting other elements into another crystal's structure, and relaxing or resizing it with learned potentials"}, "values": {"mean_charges_e": {"Ho": 2.22, "Fe": 2.0, "O": -1.21}, "charges_of_unlike_sites_e": {"O1": -1.42, "O2": -1.17}, "mean_basin_volumes_Å3": {"Ho": 12.5, "Fe": 7.0, "O": 12.2}}, "ground_state": {"method": "r²SCAN+U", "program": "our DFT code", "energy_above_hull_meV_per_atom": 36, "magnetic_order_without_4f_moments": "ferromagnetic"}, "notes_on_the_results": {"notes": ["The remaining notes are on the crystal's structure and ground state.", "The Fe ions lie on a symmetry axis and, by a rough count from the net moment, may have their d level partly filled, and no run started from a Jahn–Teller distortion that alternates from ion to ion. So r²SCAN+U could have missed a gap that needs such a distortion, or an order of the orbitals or charges.", "The crystal comes out as a metal with its U, which suits insulators: a U favours moments, and an order of charges or orbitals that would open a gap can be missed."]}, "run_times": {"this_property": ["Our DFT code, r²SCAN+U single point with Bader charges (22 atoms, 8×8×8 k-mesh, spin-polarised): 30 s on 16 vCPUs (Intel Xeon)."]}}